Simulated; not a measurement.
{"formula": "LiMn3(HSeO3)6(SeO3)2", "space_group": "R-3", "property": "band gap", "method": {"name": "HSE06, without phonons or spin–orbit coupling", "program": "dft", "known_error": "In our tests on 44 magnetic insulators of 3d metals, HSE06 missed the measured gap, mostly an edge of absorption, by 0.7 eV on average, and was usually too wide."}, "notes": ["Excitations within a partly filled d shell can absorb light far below this gap.", "Coordinates of k are in the reciprocal axes of the conventional cell.", "The remaining notes are on the crystal's structure and ground state.", "r²SCAN+U can choose the wrong magnetic order, or give one to a crystal that really has none."], "values": {"band_gap_eV": 3.27, "gap_type": "direct", "valence_top_at": "zone-boundary point k = (0, 0, 1.5)", "conduction_bottom_at": "zone-boundary point k = (0, 0, 1.5)", "least_direct_gap_eV": 3.27, "sizes_of_the_largest_moments_within_atomic_spheres_μB": {"Mn": 3.33}}, "structure": {"cell": {"a": 11.136, "c": 14.955}, "sites": [["Li", "3a", 0, 0, 0], ["Mn", "9e", 0.5, 0, 0], ["H", "18f", 0.0869, 0.2571, 0.9086], ["Se", "6c", 0, 0, 0.3294], ["Se", "18f", 0.0368, 0.2844, 0.1182], ["O", "18f", -0.0009, 0.2758, 0.2269], ["O", "18f", 0.0117, 0.745, 0.2546], ["O", "18f", 0.0537, 0.1528, 0.3849], ["O", "18f", 0.072, 0.8902, 0.9182]], "relaxed_in": "r²SCAN+U (U = 1.7 eV on Mn)", "starting_structure": "a measured one from the Crystallography Open Database"}, "ground_state": {"method": "r²SCAN+U", "program": "dft", "energy_above_hull_meV_per_atom": 0, "band_gap_eV": 1.77, "magnetic_order": "ferromagnetic"}, "notes_on_the_results": {"notes": ["Both edges belong to the majority spin.", "The conduction bands are as low at a point near k = (0, 0, 1), to within 0.01 eV."]}, "run_times": {"this_property": ["HSE06 single point with band energies (42 atoms, 3×3×3 k-mesh, bands at 4 k-points, spin-polarised): 81 s on 32 vCPUs (AMD EPYC)."]}}